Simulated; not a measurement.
{"formula": "CaLa3Pt8", "space_group": "R3m", "property": "orbital make-up of the electronic states", "method": {"name": "r²SCAN, with Löwdin's projections of the states", "program": "our DFT code", "known_error": "In our tests on 61 crystals, our DFT code and VASP agreed within 0.05 eV on a centre and 1 point on a share nine times in ten, but another choice of orbitals often changes a share by 10 to 60% of itself, and typically moves a centre by 0.1 eV, or by 0.3 for an early metal's d and 0.7 for a metal's p."}, "notes": ["Our DFT code projects the states on free atoms' orbitals, made orthogonal by Löwdin's method, and our own script averages over energy, so counts and shares are approximate.", "A shell's centre is the mean energy of the middle 80% of its filled states, over all its element's atoms, and its marks are the means around their 10% and 90% points. Its count includes its share of the bonds, so a formally empty shell has one too.", "Energies are from the Fermi level, and states are counted down to −12 eV, or −17 for La 5d. A shell may have gaps between its marks, so its centre is a mean and needn't be a level. Weight in a distant band can pull a mark far out, and the centre too.", "Densities of states are of both spins, and are converged to about 5%, except beside narrow peaks and in dips. Those at the Fermi level are averaged over about 0.1 eV, so beside a steep edge they take in its tail.", "The rest of the states lies in shells that aren't named, such as most elements' outer s, or in no orbital, as between the atoms. Most metals' empty p shells aren't projected on, so their neighbours' counts and shares take in part of that weight.", "The empty d shell of Ca is projected on for the shares, and not for the counts.", "The d shells of Ca and La are wide enough to take in part of the neighbours' states, so their weight in the filled states and at the Fermi level can be too high.", "The f shell of La is empty in the free atom, so its count is mixed in from other states, and its weight in the filled states and at the Fermi level depends much on the projection.", "These states are calculated without spin–orbit coupling, which would split Pt 5d."], "values": {"filled_shells": {"La 5d": {"electrons_per_atom": 2.2, "centre_eV": -3.26, "lower_mark_eV": -5.9, "upper_mark_eV": -0.4}, "La 4f": {"electrons_per_atom": 0.2, "centre_eV": -2.53, "lower_mark_eV": -4.9, "upper_mark_eV": -0.3}, "Pt 5d": {"electrons_per_atom": 8.9, "centre_eV": -3.44, "lower_mark_eV": -5.4, "upper_mark_eV": -1.5}}, "states_at_the_fermi_level_per_eV_per_atom": 0.52, "mean_states_per_eV_per_atom_in_ranges_from_the_fermi_level": {"−1.5 to 0 eV": 0.52, "−0.3 to 0 eV": 0.75, "0 to 0.3 eV": 0.34, "0 to 1.5 eV": 0.57}, "shares_at_the_fermi_level_percent": {"Pt 5d": 42, "La 5d": 21, "La 4f": 3, "Ca 3d": 3, "the rest": 31}, "states_at_the_fermi_level_per_eV_per_atom_of_its_element": {"Ca 3d": 0.19, "La 5d": 0.43, "La 4f": 0.072, "Pt 5d": 0.32}}, "structure": {"cell": {"a": 5.502, "c": 26.968}, "sites": [["Ca", "3a", 0, 0, 0], ["La", "3a", 0, 0, 0.1234], ["La", "3a", 0, 0, 0.5025], ["La", "3a", 0, 0, 0.6291], ["Pt", "3a", 0, 0, 0.3142], ["Pt", "3a", 0, 0, 0.8138], ["Pt", "9b", 0.1662, 0.8338, 0.3968], ["Pt", "9b", 0.1664, 0.8336, 0.8976]], "relaxed_in": "r²SCAN", "starting_structure": "a calculated one from the Alexandria database"}, "ground_state": {"method": "r²SCAN", "program": "our DFT code", "energy_above_hull_meV_per_atom": 2, "magnetic_order": "none"}, "notes_on_the_results": {"notes": ["Within 1.5 eV of the Fermi level the density of states, per eV and atom and averaged over about 0.1 eV, is highest (1.03) at the upper end of that range. Within 1.5 eV of the Fermi level it is lowest (0.23) at +0.35 eV."]}, "run_times": {"this_property": ["Our DFT code, r²SCAN single point with density of states, 2 runs (12 atoms, 8×8×8 k-mesh, 14×14×14 k-mesh for the density of states): 1.7 to 1.8 min each on 16 vCPUs (AMD EPYC).", "Of these, the runs added for the analysis of the shells (methods run: r²SCAN) used 29 vCPU-minutes.", "Of these, the runs added for the analysis of the Fermi level (methods run: r²SCAN) used 27 vCPU-minutes.", "A calculation may also rest on runs that weren't added for it."]}}